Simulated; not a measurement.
{"formula": "K2CeUN4", "space_group": "P2/m", "property": "electric field gradients and quadrupole couplings", "method": {"name": "r²SCAN", "program": "dft", "known_error": "In our tests on 74 crystals, 83 quadrupole couplings of various elements lay typically 10% from the measured ones, and within 25% four times in five, though small ones can be far off."}, "notes": ["The gradients are for atoms at rest. Vzz is the tensor's principal value of largest size. A coupling is the size of eQVzz/h, for the isotope's tabulated quadrupole moment Q (Stone, IAEA, INDC(NDS)-0833, 2021). A site's number counts its element's sites in the structure's order. The gradients are calculated with harder PAW data than usual, which can change the gradients at elements other than U by about a tenth.", "Spin–orbit coupling is left out, which can move the gradients at and beside Ce and U. In our tests it moved some heavy elements' by next to nothing, and Bi's in Bi₂Se₃ by over half.", "The remaining notes are on the crystal's structure and ground state.", "In our tests against measurement, r²SCAN bound U₂N₃ too strongly, by 0.12 to 0.15 eV per atom, though it had UN's formation energy right.", "The gap in r²SCAN is typically 20 to 30% too narrow, by our tests.", "With spin–orbit coupling a gap in r²SCAN is usually too narrow, so it needn't be nearer the real one than the gap without."], "values": {"sites": {"K1": {"Vzz_1e21_V_per_m2": -3.88, "asymmetry": 0.03, "isotope": "39K", "quadrupole_coupling_size_MHz": 5.66, "highest_NQR_line_MHz": 2.83}, "K2": {"Vzz_1e21_V_per_m2": -5.17, "asymmetry": 0.22, "isotope": "39K", "quadrupole_coupling_size_MHz": 7.53, "highest_NQR_line_MHz": 3.8}, "Ce": {"Vzz_1e21_V_per_m2": 36.1, "asymmetry": 0.49}, "U": {"Vzz_1e21_V_per_m2": 74.3, "asymmetry": 0.41, "Vzz_axis": "at 63° to its shortest bond (to N)"}, "N1": {"Vzz_1e21_V_per_m2": 1.55, "asymmetry": 0.1, "isotope": "14N", "quadrupole_coupling_size_MHz": 0.767, "highest_NQR_line_MHz": 0.596}, "N2": {"Vzz_1e21_V_per_m2": 1.45, "asymmetry": 0.44, "isotope": "14N", "quadrupole_coupling_size_MHz": 0.719, "highest_NQR_line_MHz": 0.617}}}, "structure": {"cell": {"a": 6.127, "b": 3.595, "c": 6.648, "beta": 107.46}, "sites": [["K", "1a", 0, 0, 0], ["K", "1e", 0.5, 0.5, 0], ["Ce", "1f", 0, 0.5, 0.5], ["U", "1g", 0.5, 0, 0.5], ["N", "2m", 0.2513, 0, 0.6606], ["N", "2n", 0.2931, 0.5, 0.3365]], "relaxed_in": "r²SCAN", "starting_structure": "a calculated one from the Alexandria database"}, "ground_state": {"method": "r²SCAN", "program": "dft", "energy_above_hull_meV_per_atom": 0, "magnetic_order": "none"}, "run_times": {"this_property": ["r²SCAN single point with electric field gradients (8 atoms, 280 k-points, 800 eV cutoff): 42 s on 4 vCPUs (AMD EPYC)."]}}